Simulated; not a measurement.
{"formula": "Ag2SnSe3", "space_group": "Cmc2_1", "property": "relaxed structure and formation energy", "method": {"name": "r²SCAN+rVV10", "program": "dft", "known_error": "On compounds with a large volume per atom in our tests, it missed measured formation enthalpies by 0.06 eV per atom and volumes by 1.7% on average. Its competing phases and elements may have used any of our builds. Put on one zero, their energies agreed within 0.13 meV per atom in nine of ten, but about one magnetic run in fifty ended in another state."}, "notes": ["A learned potential took the relaxation's first steps, and DFT finished it. No distortion of lower symmetry was looked for, except any that an order of spins or orbitals brings, so the crystal may be unstable against one.", "The values with spin–orbit coupling rest on a further run, with no atom moved. All the others leave it out.", "The hull is built from a list of measured and predicted phases of these elements, in the same method. Most of those were relaxed by a learned potential and then loosely by DFT, which in a few left the potential's cell as it was.", "In our tests the cohesive energies of 22 transition metals missed by 0.4 eV per atom on average, and a compound carries its elements' errors in proportion.", "A label such as Se1 counts that element's sites, in the structure's order.", "The formation energy is relative to fcc Ag, grey Sn and trigonal Se.", "r²SCAN+rVV10 puts Cu's and Ag's filled d levels too high, so such a compound's gap is typically 0.6 to 1.1 eV too narrow, and can close."], "caution": "Some of these results are doubtful; see the notes after them.", "structure": {"cell": {"a": 12.675, "b": 7.4, "c": 7}, "sites": [["Ag", "8b", 0.1614, 0.1543, 0], ["Sn", "4a", 0, 0.3304, 0.4715], ["Se", "4a", 0, 0.3366, 0.8489], ["Se", "8b", 0.1675, 0.1776, 0.3722]], "relaxed_in": "r²SCAN+rVV10", "before_relaxation": {"source": "a calculated one from the Open Quantum Materials Database", "space_group": "Cmc2_1", "cell": {"a": 12.92, "b": 7.474, "c": 7.079}, "sites": [["Ag", "8b", 0.1643, 0.1515, 0], ["Sn", "4a", 0, 0.3332, 0.4761], ["Se", "4a", 0, 0.331, 0.8556], ["Se", "8b", 0.1665, 0.1805, 0.3727]]}}, "values": {"formation_energy_eV_per_atom": -0.253, "energy_above_hull_meV_per_atom": 33, "cohesive_energy_eV_per_atom": 3.24, "band_gap_eV": 0.17, "gap_is_direct": true, "least_direct_gap_eV": 0.17, "density_g_per_cm3": 5.78, "volume_Å3_per_atom": 27.36, "magnetic_order": "none", "formation_energy_with_spin_orbit_eV_per_atom": -0.25, "band_gap_with_spin_orbit_eV": 0.12, "least_direct_gap_with_spin_orbit_eV": 0.12, "dimensions_of_bonding": 3, "is_polar": true, "nearest_neighbours_Å": {"Sn–Se": 2.5, "Ag–Se": 2.61}, "neighbours": {"Ag": "4 Se at 2.61 to 2.67 Å [AgSe₄ tetrahedron, angles 105 to 114°]", "Sn": "4 Se (2 at 2.50, 1 at 2.61 and 1 at 2.64 Å) [SnSe₄ tetrahedron, angles 107 to 116°]", "Se1": "2 Sn at 2.61 and 2.64 Å and 2 Ag at 2.67 Å", "Se2": "1 Sn at 2.50 Å and 3 Ag (1 at 2.61, 1 at 2.62 and 1 at 2.66 Å)"}, "lowest_mixture_of_other_formulas": [{"formula": "Ag8SnSe6", "space_group": "Pmn2_1", "share_of_atoms": 0.625, "formation_energy_eV_per_atom": -0.191, "structure_is_from": "the Materials Project"}, {"formula": "SnSe2", "space_group": "P-3m1", "share_of_atoms": 0.375, "formation_energy_eV_per_atom": -0.443, "structure_is_from": "the Materials Project"}], "energy_above_that_mixture_meV_per_atom": 33}, "measured": ["Measured on Ag2SnSe3 (phase not stated): band gap 0.81 eV (293 K, photoelectric measurements).", "Measured on Ag2SnSe3 (phase not stated): band gap 0.81 eV (293 K, photoelectric gap, photoconductivity).", "Measured on Ag2SnSe3 (cubic): density 7.02 g/cm³ (synthesized at 6.5 GPa and 1000 C).", "Measured on Ag2SnSe3 (cubic): density 7.05 g/cm³ (synthesized at 6.5 GPa and 1000 C, X-ray density)."], "notes_on_the_results": {"notes": ["With a gap as narrow as this crystal's, r²SCAN+rVV10 can put the wrong valley lowest, as it does in Ge.", "Through its 4 Se, Ag shares corners with 7 Ag (Ag–Se–Ag 100 to 113°) and 5 Sn. Through its 4 Se, Sn shares corners with 10 Ag and 2 Sn (Sn–Se–Sn 110°).", "Another structure of this formula, one built by analogy in space group Cc, lies 14 meV per atom below the crystal. That structure has a formation energy of −0.268 eV per atom and 25.8 Å³ per atom, and is listed with 12 atoms in its primitive cell. On its own mesh of k-points, that structure's gap is 0.7 eV in r²SCAN+rVV10 (a full calculation, which looks between those k-points, may find it up to 1 eV narrower, or closed).", "No moments survive from a start with parallel spins.", "The band gap is direct, at Γ.", "Spin–orbit coupling changes the gap by at most a third, and on average narrows the direct gaps by under a third of the least one, so the bands are taken not to be inverted by it."]}, "run_times": {"relaxation_and_ground_state": ["The learned potential PET-MAD, first guess at the structure, which DFT may not use (12 atoms): 14 s on 4 vCPUs (AMD EPYC).", "r²SCAN+rVV10 single point, 6 runs (12 atoms): from 14 s (36 k-points, light settings) to 40 s (120 k-points) on 4 vCPUs (AMD EPYC), summing to 2.6 min.", "r²SCAN+rVV10 relaxation (12 atoms, 60 k-points, 6 steps): 20 s on 16 vCPUs (AMD EPYC).", "r²SCAN+rVV10 single point with band energies (12 atoms, 72 k-points, bands at 84 k-points): 23 s on 16 vCPUs (AMD EPYC).", "r²SCAN+rVV10 single point with band energies, 2 runs (12 atoms, 72 k-points): 22 s (bands at 4 k-points) and 29 s (bands at 11 k-points) on 4 vCPUs (AMD EPYC).", "r²SCAN+rVV10+SOC single point with band energies, 2 runs (12 atoms, 36 k-points): 25 s (bands at 12 k-points) and 34 s (with a search for the band edges over many further k-points) on 16 vCPUs (AMD EPYC).", "Together these used 42 vCPU-minutes."]}}